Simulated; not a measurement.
{"formula": "PdSi", "space_group": "Pnma", "property": "electric field gradients and quadrupole couplings", "method": {"name": "r²SCAN", "program": "dft", "known_error": "In our tests on 74 crystals, 83 quadrupole couplings of various elements lay typically 10% from the measured ones, and within 25% four times in five, though small ones can be far off."}, "notes": ["The gradients are for atoms at rest. Vzz is the tensor's principal value of largest size."], "values": {"sites": {"Pd": {"Vzz_1e21_V_per_m2": null}, "Si": {"Vzz_1e21_V_per_m2": -2.36, "asymmetry": 0.21, "Vzz_axis": "towards a neighbouring Pd"}}}, "structure": {"cell": {"a": 5.582, "b": 3.45, "c": 6.132}, "sites": [["Pd", "4c", 0.0029, 0.25, 0.1912], ["Si", "4c", 0.1761, 0.25, 0.5723]], "relaxed_in": "r²SCAN", "starting_structure": "a measured one from the Crystallography Open Database"}, "ground_state": {"method": "r²SCAN", "program": "dft", "energy_above_hull_meV_per_atom": 2, "magnetic_order": "none"}, "notes_on_the_results": {"notes": ["In 10²¹ V/m², Vzz comes out as +2.95 (asymmetry 0.25) at Pd. That isn't given as a value, since it's what is left of large parts that cancel, on which our codes have disagreed.", "By Löwdin's projections, Si's p orbital along the axis of Vzz holds 0.99 electrons, and the two across it 0.89 each on average. These counts move charge from anions to cations, so they compare only between sites with like neighbours, and to about 0.03 electron. So small an imbalance says little about the gradient."]}, "run_times": {"this_property": ["r²SCAN single point with electric field gradients, 2 runs (8 atoms): 10 s (3,300 k-points) and 12 s (1,584 k-points) on 16 vCPUs.", "r²SCAN single point (8 atoms, 672 k-points): 15 s on 4 vCPUs (AMD EPYC).", "Together these used 6.9 vCPU-minutes."]}}